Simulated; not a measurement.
{"material": "perovskite SrTiO₃ with 4 Ca for Sr in 8 formula units, with its cations in a quasi-random order, as a (001) film at +1% biaxial strain", "wanted": "its permittivity, soft modes and gap, as a capacitor's dielectric", "series": ["perovskite SrTiO₃ with 4 M for Sr in 8 formula units, with its cations in a quasi-random order, as a (001) film at +1% biaxial strain: M changes", "perovskite SrTiO₃ with 4 Ca for Sr in 8 formula units, with its cations in a quasi-random order, as a (001) film under biaxial strain: the strain changes"], "method": "Plane-wave PAW DFT in VASP 6.6.1 (a patched build, r10), at 0 K and without spin, in a neutral periodic cell, Sr₄Ca₄Ti₈O₂₄. It has a cutoff of 600 eV, mostly the GW potentials, a correction for Pulay stress, and 8 k-points, moved a quarter of a step off Γ. Its cations' order is the one in that cell whose pair correlations are nearest to a random alloy's. The learned potential PET-MAD searched for distortions from 33 shaken starts, and PBEsol relaxed its lowest minimum. As the cell repeats, its added Ca atoms form an endless network of sites under 4 Å apart. Each functional relaxed the atoms and the lattice itself, and went on downhill wherever a vibration at Γ was unstable, alone or with a strain, whose stiffness was taken from the learned potential. So only distortions with this cell's period were tried. The film is a bulk cell with no surfaces, which can stretch and shear out of its plane. Its strain is counted from the stress-free cell's lattice in the same functional, made cubic at its own volume, and is positive in tension. Force constants are by central differences: along all 117 directions in PBEsol, and along the soft and polar ones (18 in r²SCAN+rVV10 and 18 in the LDA) in the others, with PBEsol's between the rest. Optical permittivities and Born charges are by perturbation theory, which VASP doesn't have for meta-GGAs. So each permittivity that is labelled r²SCAN+rVV10 has that functional's structure and forces, but PBEsol's optical part and Born charges on that structure. For fields of 1 MV/cm, the atoms are relaxed at fixed strain under the field's forces on their zero-field Born charges, with the symmetry that the field leaves. Gaps are on a finer mesh through Γ. A hybrid's is for the r²SCAN+rVV10 structure, as PBEsol's gap there plus the hybrid's change from it on a coarse mesh. The dielectric-dependent hybrid is PBE0 with its share of exact exchange set to 1 over PBEsol's mean optical permittivity there.", "definitions": "Permittivities are relative and at fixed strain, for one domain with classical ions at 0 K, and have no part from moving walls, hopping defects or carriers. a, b and c are the conventional axes of the ideal perovskite structure, as this cell deforms them. Where it shears them, values along a, b and c are along the three perpendicular directions that lie nearest to them. A mean is a third of the trace. A numerical range is for every force constant being 0.1 eV/Å² stiffer or softer, and a permittivity is given as over a value where a direction that carries a dipole is too flat to resolve. The permittivity between two fields is the change in electric displacement over the change in field, each applied to the relaxed cell. An axis's soft mode is the lowest transverse vibration that gives at least a tenth of the ions' permittivity along it, or else the one that gives most. Where several give about a tenth, a slight change in the forces can change which that is. Even with no strain, a film's plane can split equal vibrations, and so their share. A negative frequency is an imaginary one. A polar distortion is one that allows a polarisation which the ions on their ideal sites wouldn't, and may be only a dopant's off-centring. Shifts are from the nearest ideal sites, less the anions' mean shift. Their polarisation has no part from the electrons, and includes that of the atoms that move around a dopant or vacancy, which isn't ferroelectricity. Space groups hold within 0.012 Å, and coordinations are Hoppe's effective ones. A cell's framework is the bonds of the cations on Ti's sites, up to 1.3 times each one's mean length. The cell counts as its phase while it keeps most of the ideal framework's bonds, gains few others, and keeps roughly its shape, so it may be tilted, distorted, or rebuilt around a dopant.", "known_errors": ["Against measurements, where the first method is judged by marks that were set beforehand. In these checks alone, a cell with any polar distortion counts as having a 1/ε of 0, since none of the measured crystals is ferroelectric.", "1/ε of titanates and KTaO₃ at room temperature, in r²SCAN+rVV10, PBEsol and the LDA: 5 values are off by a mean 46%, 61% and 32%, or with signs −43%, −61% and −12% (mark 20%). That misses. Scored again afterwards, with each polar cell's own permittivity: 5 values are off by a mean 36%, 42% and 32%, or with signs −33%, −41% and −12%.", "1/ε of rutile, titanates and BaZrO₃ under 50 K, in r²SCAN+rVV10, PBEsol and the LDA: 6 values are off by a mean 32%, 49% and 31%, or with signs −27%, −49% and −2.7% (mark 20%). That misses.", "1/ε between undoped oxides or their axes, in r²SCAN+rVV10, PBEsol and the LDA: 20 changes are off by 23%, 24% and 26% of their mean size (mark 50%); the sign is right in 20, 20 and 20 of 20 (mark 80%). That passes. Scored again afterwards, with each polar cell's own permittivity: 20 changes are off by 24%, 26% and 26% of their mean size; the sign is right in 20, 19 and 20 of 20.", "1/ε with doping or alloying, in rutile, perovskites and MgO, where Al in rutile has only a sign, in r²SCAN+rVV10, PBEsol and the LDA: 7 changes are off by 132%, 122% and 136% of their mean size (mark 50%); the sign is right in 8, 5 and 7 of 10 (mark 80%). That misses. Scored again afterwards, with each polar cell's own permittivity: 7 changes are off by 62%, 72% and 63% of their mean size; the sign is right in 8, 6 and 7 of 10.", "Whether a crystal, alloy or strained film is ferroelectric when cold, in r²SCAN+rVV10, PBEsol and the LDA: it's right in 17, 15 and 17 of 19 (mark 80%). That passes.", "Anatase's soft mode under strain, with no measurement on strained rutile, in r²SCAN+rVV10, PBEsol and the LDA: 3 changes are off by 113%, 121% and 62% of their mean size (mark 50%); the sign is right in 3, 3 and 3 of 3 (mark 100%). That misses.", "SrTiO₃'s permittivity between ±1 MV/cm at room temperature, from a fit that is probably extrapolated, and which of two directions in rutile a field lowers more, in r²SCAN+rVV10, PBEsol and the LDA: 1 value is off by 39%, 54% and 17%, or with signs 39%, 54% and 17% (mark 30%); the sign is right in 1, 1 and 1 of 1 (mark 100%). That misses.", "Undoped oxides' soft modes at room temperature, in r²SCAN+rVV10, PBEsol and the LDA: 11 values are off by a mean 17%, 27% and 15%, or with signs −14%, −27% and −9% (mark 15%). That misses.", "Lattice constants from rutile to RuO₂, IrO₂ and SnO₂, in r²SCAN+rVV10, PBEsol and the LDA: 6 changes are off by 10%, 17% and 16% of their mean size (mark 20%); the sign is right in 6, 6 and 6 of 6 (mark 100%). That passes.", "Undoped oxides' lattice constants at room temperature, in r²SCAN+rVV10, PBEsol and the LDA: 12 values are off by a mean 0.2%, 0.3% and 1.2%, or with signs −0.2%, −0.3% and −1.2% (mark 0.5%). That passes.", "Undoped oxides' optical permittivity, which for the first method is PBEsol's on its structure, in r²SCAN+rVV10, PBEsol and the LDA: 7 values are off by a mean 15%, 16% and 15%, or with signs 15%, 16% and 15% (mark 10%). That misses.", "Undoped oxides' gaps, mostly optical ones, in HSE06, the dielectric-dependent hybrid, r²SCAN+rVV10, PBEsol and the LDA: 18 values are off by a mean 8%, 6%, 29%, 42% and 40%, or with signs −2.6%, 3.0%, −29%, −42% and −40% (mark 10%); 11 changes are off by 38%, 20%, 38%, 48% and 43% of their mean size (mark 50%); the sign is right in 10, 11, 10, 9 and 10 of 11 (mark 80%). That passes.", "Undoped SrTiO₃ is slightly ferroelectric here in r²SCAN+rVV10 and PBEsol, but not in the LDA, so a change that undoes this can raise its permittivity. The real crystal isn't polar even when cold, because of its ions' quantum motion, which is left out here.", "A ferroelectric cell's permittivity is that of one frozen domain. So a dopant or strain that makes it more polar can lower it here, and yet raise it at room temperature, by bringing the Curie point nearer. No such permittivity has a check against measurements.", "A finer k-mesh moved a soft mode's force constant by up to 0.1 eV/Å² in rutile, anatase and SrTiO₃, which is about 3% of a permittivity of 100, and 30% of one of 1,000. Equivalent axes can differ by as much. Four cases were repeated whole on finer meshes, which moved their gaps by under 1%.", "In the first 63 repeats in Quantum ESPRESSO, with other potentials, PBEsol's 1/ε differed by a median 3%. Soft crystals differed more: KTaO₃'s permittivity was about 330 here and 2,500 there, and BaO's 109 and 75.", "A doped cell is one arrangement, and not an average over them. So the arrangement, and the cell's shape, can decide the sign of a change, and of a trend with the share.", "The learned potential slightly favours polar forms. Of the first 135 cells that were searched again from another seed, two ended lower, by 1 and 4 meV per formula unit. "], "doubts": ["Some of these results are doubtful; see the notes after them."], "static_permittivity_along_a_b_c": {"r²SCAN+rVV10": [39.6, 194], "PBEsol": [39.5], "LDA": [40.9, 169]}, "principal_static_permittivities": {"r²SCAN+rVV10": [35.1, 199], "PBEsol": [34.9, 114], "LDA": [38.1, 172]}, "optical_permittivity_along_a_b_c": {"PBEsol on the r²SCAN+rVV10 structure": [5.52, 5.9, 6.05], "PBEsol": [5.49, 5.79, 6.0], "LDA": [5.63, 5.97, 6.11]}, "normal to the film": {"static_permittivity's_numerical_range": {"r²SCAN+rVV10": [92.6, 101], "PBEsol": [91.2, 99.5], "LDA": [80.5, 86.7]}, "permittivity_between_fields_of_±1_MV_per_cm": {"r²SCAN+rVV10": 96.2, "PBEsol": 93.9, "LDA": 83.2}, "polarisation_gained_in_each_field_uC_per_cm2": {"r²SCAN+rVV10": [8.43, 8.43], "PBEsol": [8.23, 8.23], "LDA": [7.28, 7.28]}, "energy_stored_in_each_field_J_per_cm3": {"r²SCAN+rVV10": [4.2, 4.2], "PBEsol": [4.09, 4.09], "LDA": [3.63, 3.63]}}, "soft_mode_along_a_b_c_per_cm": {"r²SCAN+rVV10": [184, 58, 101], "PBEsol": [179, 66, 100], "LDA": [129, 61, 103]}, "its_share_of_the_ions'_permittivity": {"r²SCAN+rVV10": [0.13, 0.7, 0.21], "PBEsol": [0.12, 0.53, 0.31], "LDA": [0.12, 0.59, 0.24]}, "the_cell's_lowest_and_highest_optical_vibration_per_cm": {"PBEsol": [36, 809]}, "gap_eV": {"r²SCAN+rVV10": 2.52, "PBEsol": 2.19, "LDA": 2.11, "HSE06": 3.67, "dielectric-dependent hybrid": 3.69}, "dielectric-dependent_hybrid's_share_of_exact_exchange": 0.172, "space_group": {"r²SCAN+rVV10": "Pm, with a polar distortion", "PBEsol": "Pm, with a polar distortion", "LDA": "Pm, with a polar distortion"}, "a_b_c_A": {"r²SCAN+rVV10": [3.906, 3.906, 3.82], "PBEsol": [3.902, 3.902, 3.814], "LDA": [3.861, 3.861, 3.78]}, "angles_deg": {"r²SCAN+rVV10": [90.0, 90.0, 90.0], "PBEsol": [90.0, 90.0, 90.0], "LDA": [90.0, 90.0, 90.0]}, "volume_per_formula_unit_A3": {"r²SCAN+rVV10": 58.28, "PBEsol": 58.07, "LDA": 56.35}, "mean_polar_shift_of_Ti_along_a_b_c_A": {"r²SCAN+rVV10": [-0.153, 0.063, 0.0], "PBEsol": [-0.157, 0.084, 0.0], "LDA": [-0.144, 0.059, 0.0]}, "mean_angle_at_the_anions_that_join_octahedra_deg": {"r²SCAN+rVV10": 161.0, "PBEsol": 160.1, "LDA": 159.9}, "as_a_film": {"normal_along_a_b_c": [0.0, 0.0, 1.0], "mean_stress_in_the_plane_GPa": {"r²SCAN+rVV10": 1.7, "PBEsol": 1.5, "LDA": 2.0}, "energy_over_the_stress-free_cell_meV_per_formula_unit": {"r²SCAN+rVV10": 8.3, "PBEsol": 7.6, "LDA": 8.1}}, "what_explains_them_in_r²SCAN+rVV10": {"by_element": {"Sr": {"mean_bond_A": 2.686, "shortest_bond_A": 2.471, "coordination": 10.3, "largest_shift_A": 0.12, "mean_PBEsol_born_charge_along_a_b_c_e": [2.66, 2.57, 2.47]}, "Ca": {"mean_bond_A": 2.511, "shortest_bond_A": 2.373, "coordination": 8.1, "largest_shift_A": 0.51, "mean_PBEsol_born_charge_along_a_b_c_e": [2.47, 2.56, 2.57]}, "Ti": {"mean_bond_A": 1.938, "shortest_bond_A": 1.817, "coordination": 5.5, "largest_shift_A": 0.2, "mean_PBEsol_born_charge_along_a_b_c_e": [5.8, 6.46, 6.84]}, "O": {"largest_shift_A": 0.41, "mean_PBEsol_born_charge_along_a_b_c_e": [-2.79, -3.01, -3.12]}}, "framework's_bonds": {"ideal": 48, "lost": 0, "new": 0}, "valence_edge": {"over_the_mean_potential_at_the_oxygen_cores_eV": 122.21, "elements'_shares": {"O": 0.98}}, "conduction_edge": {"over_the_mean_potential_at_the_oxygen_cores_eV": 124.73, "elements'_shares": {"Ti": 0.92}}}, "changes": {"from": "perovskite SrTiO₃ with 4 Ca for Sr in 8 formula units, with its cations in a quasi-random order, as a (001) film at 0% biaxial strain", "1000 over the static permittivity normal to the film": {"r²SCAN+rVV10": 4.5, "PBEsol": 4.7, "LDA": 4.3, "methods_agree_on_the_sign": "yes"}, "1000 over the mean static permittivity": {"r²SCAN+rVV10": 6.4, "PBEsol": 5.5, "LDA": 4.9, "methods_agree_on_the_sign": "yes"}, "the permittivity between fields of ±1 MV/cm normal to the film": {"r²SCAN+rVV10": -47.8, "PBEsol": -52.1, "LDA": -36.8, "methods_agree_on_the_sign": "yes"}, "the gap, in eV": {"r²SCAN+rVV10": 0.07, "PBEsol": 0.08, "LDA": 0.03, "HSE06": 0.08, "dielectric-dependent hybrid": 0.12, "methods_agree_on_the_sign": "yes"}}, "r²SCAN+rVV10_structure": {"cell_A": [[7.812, 0.0, 0.0], [0.0, 7.812, 0.0], [0.0, 0.0, 7.639]], "fractional_positions": {"Sr": "0.0001 0.0094 0.0000; 0.9985 0.0008 0.5000; 0.9947 0.4999 0.5000; 0.4983 0.0013 0.0000", "Ca": "0.9440 0.4995 0.0000; 0.4489 0.0012 0.5000; 0.4942 0.5012 0.0000; 0.4951 0.5215 0.5000", "Ti": "0.2445 0.2623 0.2468; 0.2445 0.2623 0.7532; 0.2406 0.7484 0.2444; 0.2406 0.7484 0.7556; 0.7340 0.2517 0.2569; 0.7340 0.2517 0.7431; 0.7379 0.7576 0.2547; 0.7379 0.7576 0.7453", "O": "0.2983 0.2563 0.0000; 0.0103 0.2822 0.2153; 0.2327 0.9953 0.2421; 0.2264 0.2399 0.5000; 0.0103 0.2822 0.7847; 0.2327 0.9953 0.7579; 0.3021 0.7379 0.0000; 0.0088 0.7151 0.2131; 0.2976 0.4979 0.2622; 0.2261 0.7505 0.5000; 0.0088 0.7151 0.7869; 0.2976 0.4979 0.7378; 0.7220 0.2649 0.0000; 0.5062 0.2143 0.2866; 0.7809 0.9970 0.2358; 0.7935 0.2417 0.5000; 0.5062 0.2143 0.7134; 0.7809 0.9970 0.7642; 0.7176 0.7281 0.0000; 0.5076 0.7786 0.2921; 0.7218 0.4969 0.2647; 0.7940 0.7514 0.5000; 0.5076 0.7786 0.7079; 0.7218 0.4969 0.7353"}}, "notes_on_the_results": {"doubts": ["The dopants have one of several orientations to the film, the same at every strain. In the stress-free cell, PBEsol's permittivity is 127 normal to this plane, and 36.5 to 355 over the planes that are equivalent without dopants or distortions.", "In r²SCAN+rVV10, PBEsol and the LDA the cell is polar, so its permittivity may be a frozen ferroelectric's, and far from that at room temperature."]}, "run_times": ["a search with the learned potential PET-MAD, 2 runs (40 atoms): 148 to 237 s each on 16 vCPUs (AMD EPYC, Intel Xeon).", "PBEsol relaxation in VASP, 6 runs (40 atoms): 291 to 519 s each on 32 vCPUs (AMD EPYC, Intel Xeon).", "PBEsol forces on displaced atoms in VASP, 13 runs (40 atoms): 858 to 2,093 s each on 32 vCPUs (AMD EPYC, Intel Xeon).", "r²SCAN+rVV10 relaxation in VASP, 3 runs (40 atoms): 871 to 1,283 s each on 32 vCPUs (AMD EPYC).", "PBEsol permittivity and Born charges by perturbation theory in VASP, 3 runs (40 atoms): 1,617 to 4,422 s each on 32 vCPUs (AMD EPYC, Intel Xeon).", "r²SCAN+rVV10 forces on displaced atoms in VASP, 9 runs (40 atoms): 904 to 1,414 s each on 32 vCPUs (AMD EPYC).", "r²SCAN+rVV10 relaxation under constant forces in VASP, 2 runs (40 atoms): 869 to 1,307 s each on 32 vCPUs (AMD EPYC).", "r²SCAN+rVV10 levels on a fine mesh in VASP (40 atoms): 993 s on 32 vCPUs (AMD EPYC).", "PBEsol relaxation under constant forces in VASP (40 atoms): 484 s on 32 vCPUs (AMD EPYC).", "PBEsol levels on a fine mesh in VASP, 3 runs (40 atoms): 501 to 649 s each on 32 vCPUs (AMD EPYC).", "LDA relaxation in VASP, 2 runs (40 atoms): 466 to 902 s each on 32 vCPUs (AMD EPYC).", "LDA forces on displaced atoms in VASP, 5 runs (40 atoms): 241 to 1,967 s each on 32 vCPUs (AMD EPYC).", "LDA permittivity and Born charges by perturbation theory in VASP (40 atoms): 1,241 s on 32 vCPUs (AMD EPYC).", "LDA relaxation under constant forces in VASP (40 atoms): 479 s on 32 vCPUs (AMD EPYC).", "LDA levels on a fine mesh in VASP (40 atoms): 535 s on 32 vCPUs (AMD EPYC).", "HSE06 single point in VASP, 2 runs (40 atoms): 1,065 to 1,207 s each on 32 vCPUs (AMD EPYC).", "dielectric-dependent hybrid single point in VASP (40 atoms): 1,558 s on 32 vCPUs (AMD EPYC)."]}